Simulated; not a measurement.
{"title": "Later ligand exchange, on β-Si₃N₄(0001) with 6.0 NH₂ and 6.0 NH per nm²: first Ta(NMe₂)₅ binds at N–H and loses NMe₂ as HNMe₂; and in this step the grafted group loses NMe₂ as HNMe₂ to another N–H", "sort": "later ligand exchange", "process": "Steps of this sort occur in a precursor's half-cycle of atomic layer deposition. These molecules and this surface are one of many combinations that were calculated for comparison, and need not be a working process.", "equation": "N–H* + N–Ta(NMe₂)₄* → (N)₂Ta(NMe₂)₃* + HNMe₂", "notation": "A star marks what is bound to the surface. The atoms before a grafted atom count the surface's hydrogens that its ligands have taken, and it may be bonded to more. NMe₂ is dimethylamido.", "surface": "β-Si₃N₄(0001) with 6.0 NH₂ and 6.0 NH per nm², carrying the product of N–H* + Ta(NMe₂)₅ → N–Ta(NMe₂)₄* + HNMe₂. Its Ta atom is bonded to one NH of the face's own", "molecules": ["Ta(NMe₂)₅, pentakis(dimethylamido)tantalum (PDMAT)", "HNMe₂, dimethylamine"], "series": [{"series": "on several surfaces: first Ta(NMe₂)₅ binds at X–H and loses NMe₂ as HNMe₂; and in this step the grafted group loses NMe₂ as HNMe₂ to another X–H", "what_changes": "the surface", "here": "β-Si₃N₄(0001) with 6.0 NH₂ and 6.0 NH per nm²"}, {"series": "on β-Si₃N₄(0001) with 6.0 NH₂ and 6.0 NH per nm²: Ta(NMe₂)₅ loses one NMe₂ after another, the first as it arrives from the gas", "what_changes": "the number of ligands already lost", "here": 1}], "method": {"slab": "The slab was cut from the bulk crystal, with five atomic planes. Its lowest layers are held at the bulk's places, and their cut bonds are capped with H. Its top was annealed with the learned potential PET-MAD-S 1.6, and r²SCAN+rVV10 then chose among several forms. The cell has r²SCAN+rVV10's own lattice constants. The crystal's own narrow channels run straight through the slab, to its held back. For this record DFT relaxed all but the 60 held atoms of the slab's 195 (TaSi₄₅C₈H₆₈N₇₃), in a periodic cell of 13.16 by 13.16 Å at 120° (1.50 nm²) that is 27.5 Å high. Any DFT that went into making the slab beforehand, as for its lattice constants, was done in our DFT code, another plane-wave PAW code.", "dft": "Plane-wave PAW DFT in VASP 6.6.1, with a cutoff of 500 eV, the Γ point alone, Gaussian smearing of 0.01 eV and a dipole correction. Each gas is one molecule in a box, at the same cutoff. The PAW datasets are VASP's C_GW_new, H_GW, N_GW_new, Si and Ta_sv_GW, whose projectors are applied in real space on slabs. Structures were converged on r²SCAN+rVV10's own forces, to 0.03 eV/Å unless a doubt says otherwise, by our optimiser, in which a learned potential only chooses the next point. Each energy is then a single point from a fresh start, with its total moment held at a whole number. Where a closed shell on a slab had orbitals that polarise easily, or a narrow gap, a start with opposed moments was tried too, and a triplet if that won, if the gap was narrow or, in r²SCAN+rVV10, if one atom had filled and empty levels close together. A molecule with a small gap was tried at other total moments. Other methods began from r²SCAN+rVV10's moments, and on a slab kept an open shell's total. The lowest state is given, and that search can miss a lower one. The values in HSE06-D3(BJ), rev-vdW-DF2 and RPBE are such single points on r²SCAN+rVV10's structures, and not those methods' own minima or saddles. RPBE has no dispersion term, so can put a state that dispersion binds, as it does a large adsorbed molecule, far too high. Short launches in RPBE start each run, seed its spins, and print the charges of r²SCAN+rVV10's orbitals, which they then hold still. Their energies and forces, of which VASP can warn, aren't used.", "search": "Paths were searched with the potential PET-MAD (PET-MAD-S 1.6, learned from r²SCAN without spin), with D3(BJ) added. From 21 choices of reacting atoms it relaxed 224 poses with the bonds half made, tried to climb from 32 of them to saddles, and drove the bonds from 20 other starts, and found 39 paths, repeats included. The choices were of these sorts: at an NH bonded to two Si, with that group's own hydrogen; at an NH₂ bonded to one Si, with that group's own hydrogen; at an NH bonded to two Si, with the proton of a neighbour, an NH₂ bonded to one Si; at an NH₂ bonded to one Si, with the proton of a neighbour, an NH bonded to two Si. A second learned potential made 188 further searches for saddles. 9 of the lowest paths were then tried in DFT. The record gives one that runs downhill from the gas if there is one, and otherwise the lowest, preferring those without side reactions. Each saddle has a negative curvature in DFT, and was followed down on both sides. A lower path, or another reaction altogether, may exist.", "clusters": "A value “on a cluster” is the slab's in HSE06-D3(BJ), plus the named method's less HSE06-D3(BJ)'s on C2H19N6SiTa, which is cut from each structure around the reacting atoms, with H on its 10 cut bonds. A gas is its own cluster. Those runs are PySCF's, all-electron and scalar-relativistic (X2C), with density fitting and no counterpoise correction. The functionals are in x2c-TZVPPall with added diffuse functions, and the VV10 and rVV10 terms are evaluated on densities that were converged without them. Whatever the cluster leaves out, such as most of a molecule's binding by dispersion, stays the hybrid's. As a test of the cut, the change from r²SCAN+rVV10 to HSE06-D3(BJ) in the barrier differs by 0.04 eV between cluster and slab, or 2% of that value. In six other cases, ωB97M-V's values on a cluster lay a mean 0.07 eV (6%) from its values on the whole slab in our DFT code, mostly binding more, and 0.19 eV (25%) for one adsorption.", "zero_point_terms": "They are harmonic, from the vibrations of 19 atoms at and around the reacting bonds, with all the others held. Each is for r²SCAN+rVV10's own states, and needn't suit a method whose value is between others. DFT's are from central differences of 0.03 Å, which soften the turning of an X–H, so that a free H₂'s or HF's reads up to about 200i cm⁻¹. "}, "known_errors": ["This sort of step missed our check against measurements. Against 4 measured apparent activation energies, of silanes with silica's OH and of water with Al–CH₃, with zero-point terms added, r²SCAN+rVV10 was off by 0.27 eV on average (31% of their mean size), and too low in 2. On the same structures the error was 0.26 eV (30%) in HSE06-D3(BJ), 0.28 eV (33%) in rev-vdW-DF2, 0.48 eV (56%) in RPBE. Of 5 differences over 0.3 eV between those cases, r²SCAN+rVV10 had the right sign in 3, and was off by 0.45 eV (55%) on average. One reference was measured in supercritical CO₂, and one is our slope through two measured rates. No barrier of a metal precursor, or on a nitride, was checked. As a rough test of energies, one molecule's ligand exchanges in r²SCAN+rVV10 released this share of a whole cycle's measured heat, which includes the film's condensation: 72% for Al₂O₃. These checks, and any counts of repeated searches, are from calculations in our DFT code, another code. On our DFT code's structures for 81 cases, VASP's barriers and energies differed from that code's by a mean 0.016 eV in r²SCAN+rVV10 (1.4% of their mean size), by 0.009 eV or less in HSE06-D3(BJ) and RPBE (under 1%), and by 0.031 eV in rev-vdW-DF2 (3%). In the 38 quickest of 64 cases that were repeated whole, r²SCAN+rVV10's values differed by a median 0.013 eV (1%). But three of those searches ended with another path or site, and had values up to fourfold, or 1.5 eV, apart.", "In 97 random steps of this kind, searched with one potential, a second search with twice the tries found a path more than 0.1 eV lower, or one with no barrier, in 16, where barriers averaged 0.9 eV. Three slower ones hadn't ended, and neither search can find a mechanism that wasn't among its routes.", "In our DFT code, a finer k-mesh moved barriers and reaction energies by under 0.01 eV on average (under 1%), and by 0.17 eV at most.", "Energies are electronic ones, extrapolated to no smearing, with no zero-point, thermal or entropy terms and no spin–orbit coupling. They hold for this slab and coverage, and the slab's size wasn't varied for this case."], "doubts": ["Some of these results are doubtful; see the notes after them."], "reacting_bonds": {"site_and_mechanism": "at an NH₂ bonded to one Si, with that group's own hydrogen", "bonds_to_form": ["H154–N170", "Ta159–N151"], "bonds_to_break": ["N151–H154"], "bonds_free_to_break_or_stay": ["Ta159–N170"]}, "outcome": "One saddle was found on the path.", "values": [{"quantity": "barrier", "definition": "The energy of the saddle less that of the surface before the step.", "eV": {"r²SCAN+rVV10": 1.44, "HSE06-D3(BJ)": 1.58, "rev-vdW-DF2": 1.41, "RPBE": 1.74, "ωB97M-V on a cluster": 1.64}, "agreement": "The slab's 3 methods with dispersion span 0.17 eV, or 12% of r²SCAN+rVV10's value.", "zero_point_term_to_add_eV": {"r²SCAN+rVV10": -0.11}}, {"quantity": "reverse barrier", "definition": "The energy of the saddle less that of the path's end.", "eV": {"r²SCAN+rVV10": 0.77, "HSE06-D3(BJ)": 0.92, "rev-vdW-DF2": 0.78, "RPBE": 1.23, "ωB97M-V on a cluster": 1.0}, "agreement": "The slab's 3 methods with dispersion span 0.15 eV, or 19% of r²SCAN+rVV10's value.", "zero_point_term_to_add_eV": {"r²SCAN+rVV10": -0.1}}, {"quantity": "reaction energy", "definition": "The energy of the products apart less that of the surface before the step. It's negative where the step releases energy. The surface after was relaxed from this path's end, and may not be in its lowest form.", "eV": {"r²SCAN+rVV10": 0.96, "HSE06-D3(BJ)": 0.92, "rev-vdW-DF2": 0.87, "RPBE": 0.01, "ωB97M-V on a cluster": 0.88}, "agreement": "The slab's 3 methods with dispersion agree on the sign, and span 0.09 eV, or 9% of r²SCAN+rVV10's value.", "zero_point_term_to_add_eV": {"r²SCAN+rVV10": -0.04}}, {"quantity": "reaction energy to the lowest product found", "definition": "The same equation's energy, to the lowest product of a separate search over sites and conformers, which a learned potential proposed and DFT relaxed. No path to that product was calculated. This case's series take this value. Its route or site, before it relaxed: at an NH₂ bonded to one Si, with that group's own hydrogen. In it N142 is bonded to H148, Si89 and Ta159; Ta159 is bonded to N188, N134, N170, N161, N142 and N95.", "eV": {"r²SCAN+rVV10": 0.62, "HSE06-D3(BJ)": 0.57, "rev-vdW-DF2": 0.52, "RPBE": -0.14}, "agreement": "The slab's 3 methods with dispersion agree on the sign, and span 0.10 eV, or 16% of r²SCAN+rVV10's value. RPBE, without dispersion, has the opposite sign to r²SCAN+rVV10."}, {"quantity": "reaction energy before anything leaves", "definition": "The energy of the path's end less that of the surface before the step.", "eV": {"r²SCAN+rVV10": 0.67, "HSE06-D3(BJ)": 0.66, "rev-vdW-DF2": 0.62, "RPBE": 0.51, "ωB97M-V on a cluster": 0.64}, "agreement": "The slab's 3 methods with dispersion agree on the sign, and span 0.05 eV, or 7% of r²SCAN+rVV10's value. RPBE, without dispersion, has the same sign as r²SCAN+rVV10.", "zero_point_term_to_add_eV": {"r²SCAN+rVV10": -0.01}}, {"quantity": "desorption energy of what leaves", "definition": "The energy of the products apart less that of the path's end. It includes the surface's relaxation afterwards, and no barrier to it was searched for.", "eV": {"r²SCAN+rVV10": 0.29, "HSE06-D3(BJ)": 0.26, "rev-vdW-DF2": 0.24, "RPBE": -0.5, "ωB97M-V on a cluster": 0.24}, "agreement": "The slab's 3 methods with dispersion agree on the sign, and span 0.05 eV, or 17% of r²SCAN+rVV10's value. RPBE, without dispersion, has the opposite sign to r²SCAN+rVV10.", "zero_point_term_to_add_eV": {"r²SCAN+rVV10": -0.03}}], "rate_constants": {"about": "log₁₀ of rates in s⁻¹ over one saddle at one site, by harmonic transition-state theory. Each takes its method's energies, and r²SCAN+rVV10's quantum vibrations of the atoms that the zero-point terms cover, with those under 50 cm⁻¹ raised to that. The spread is that of the methods with dispersion. It isn't the whole error, since tunnelling, other paths, anharmonic motion and the other atoms' entropy are left out. None is given where a barrier is too low for the theory, or from a molecule that the method binds by under 3kT. They haven't been checked against measurements, and aren't rates of growth or etching.", "tables": [{"of": "From the surface before the step over the saddle.", "rates": [{"celsius": 100, "log10_per_second": {"r²SCAN+rVV10": -5.3, "HSE06-D3(BJ)": -7.1, "rev-vdW-DF2": -4.8, "RPBE": -9.3, "ωB97M-V on a cluster": -7.9}, "spread_in_decades": 3.1}, {"celsius": 200, "log10_per_second": {"r²SCAN+rVV10": -1.5, "HSE06-D3(BJ)": -2.9, "rev-vdW-DF2": -1.1, "RPBE": -4.6, "ωB97M-V on a cluster": -3.5}, "spread_in_decades": 2.4}, {"celsius": 300, "log10_per_second": {"r²SCAN+rVV10": 1.0, "HSE06-D3(BJ)": -0.2, "rev-vdW-DF2": 1.4, "RPBE": -1.6, "ωB97M-V on a cluster": -0.7}, "spread_in_decades": 2.1}, {"celsius": 400, "log10_per_second": {"r²SCAN+rVV10": 2.8, "HSE06-D3(BJ)": 1.8, "rev-vdW-DF2": 3.1, "RPBE": 0.6, "ωB97M-V on a cluster": 1.3}, "spread_in_decades": 1.8}]}, {"of": "Backwards from the path's end over the saddle. The molecule can desorb instead, so this doesn't rank gases by how readily they react.", "rates": [{"celsius": 100, "log10_per_second": {"r²SCAN+rVV10": 2.5, "HSE06-D3(BJ)": 0.5, "rev-vdW-DF2": 2.4, "RPBE": null, "ωB97M-V on a cluster": -0.6}, "spread_in_decades": 3.1}, {"celsius": 200, "log10_per_second": {"r²SCAN+rVV10": 4.4, "HSE06-D3(BJ)": 2.8, "rev-vdW-DF2": 4.3, "RPBE": null, "ωB97M-V on a cluster": 2.0}, "spread_in_decades": 2.4}, {"celsius": 300, "log10_per_second": {"r²SCAN+rVV10": 5.6, "HSE06-D3(BJ)": 4.3, "rev-vdW-DF2": 5.5, "RPBE": null, "ωB97M-V on a cluster": 3.6}, "spread_in_decades": 2.0}, {"celsius": 400, "log10_per_second": {"r²SCAN+rVV10": 6.5, "HSE06-D3(BJ)": 5.3, "rev-vdW-DF2": 6.4, "RPBE": null, "ωB97M-V on a cluster": 4.8}, "spread_in_decades": 1.7}]}]}, "notes": ["HSE06-D3(BJ)'s exact exchange is on VASP's coarser grid (PRECFOCK = Fast). "], "states": {"about": "All of these are r²SCAN+rVV10's, unless a key names another method. An atom's number is its place in the cell, and a bonded neighbour is any atom within about 1.3 times the sum of the covalent radii, which at a saddle can be a mere contact. Energies count from the surface before the step, with any arriving gas far away. An imaginary wavenumber is from DFT's curvature along a direction that the optimiser's model gave, so its size is roughly a lower limit. Stiff vibrations are the harmonic ones above 1300 cm⁻¹, of the atoms around the reacting bonds alone. A slab's gap and edges are those of the whole thin slab at its k-points, surface states and underside included, so they aren't the material's own. Where a molecule has no bound empty level, its LUMO is a state of its box. The dipole is the whole cell's, and is positive where its positive end is on top. Bader's charges are from VASP's smooth valence density, in basins that critic2 found, and in tests lay up to 0.23 e from those of our DFT code (about 6% of Si's, and 10% of H's). ", "in_order": [{"state": "the surface before the step", "is": "a minimum", "energy_eV": 0.0, "lengths_Å": {"H154–N170": 3.31, "Ta159–N151": 4.56, "N151–H154": 1.01, "Ta159–N170": 2.1}, "bonded_neighbours_Å": {"N151": "H157 1.01, H154 1.01, Si92 1.72", "H154": "N151 1.01", "Ta159": "N134 1.99, N188 2.00, N179 2.01, N161 2.08, N170 2.10", "N170": "C171 1.46, C169 1.46, Ta159 2.10"}, "bader_charges_e": {"N151": -1.67, "H154": 0.44, "Ta159": 2.58, "N170": -1.24}, "gap_eV": {"r²SCAN+rVV10": 3.41, "HSE06-D3(BJ)": 4.13}, "band_edges_from_the_vacuum_eV": {"r²SCAN+rVV10": {"highest_filled": -4.37, "lowest_empty": -0.96}, "HSE06-D3(BJ)": {"highest_filled": -4.94, "lowest_empty": -0.81}}, "dipole_e_Å": 0.57}, {"state": "the path's start", "is": "a minimum", "energy_eV": 0.0, "lengths_Å": {"H154–N170": 3.34, "Ta159–N151": 4.57, "N151–H154": 1.01, "Ta159–N170": 2.1}}, {"state": "the saddle", "is": "a saddle", "energy_eV": 1.44, "lengths_Å": {"H154–N170": 1.33, "Ta159–N151": 2.53, "N151–H154": 1.27, "Ta159–N170": 2.36}, "angles_deg": {"N151–H154–N170": 154, "Ta159–N170–H154": 71, "H154–N151–Ta159": 66, "N170–Ta159–N151": 62}, "imaginary_wavenumber_per_cm": 1034, "bonded_neighbours_Å": {"N151": "H157 1.02, H154 1.27, Si92 1.73, Ta159 2.53", "H154": "N151 1.27, N170 1.33", "Ta159": "N188 2.02, N179 2.03, N161 2.03, N134 2.05, N170 2.36, N151 2.53", "N170": "H154 1.33, C169 1.46, C171 1.46, Ta159 2.36"}, "bader_charges_e": {"N151": -1.73, "H154": 0.47, "Ta159": 2.58, "N170": -1.23}, "gap_eV": {"r²SCAN+rVV10": 3.01, "HSE06-D3(BJ)": 3.92}, "dipole_e_Å": 0.65}, {"state": "the path's end", "is": "a minimum", "energy_eV": 0.67, "lengths_Å": {"H154–N170": 1.02, "Ta159–N151": 2.19, "N151–H154": 2.46, "Ta159–N170": 3.93}, "bonded_neighbours_Å": {"N151": "H157 1.02, Si92 1.74, Ta159 2.19", "H154": "N170 1.02", "Ta159": "N188 1.99, N179 2.03, N161 2.04, N134 2.05, N151 2.19", "N170": "H154 1.02, C171 1.45, C169 1.45"}, "bader_charges_e": {"N151": -1.77, "H154": 0.45, "Ta159": 2.58, "N170": -1.21}, "gap_eV": {"r²SCAN+rVV10": 2.79, "HSE06-D3(BJ)": 3.71}, "dipole_e_Å": 0.76}, {"state": "the surface after the step", "is": "a minimum", "lengths_Å": {"Ta159–N151": 2.11}, "stiff_vibrations_per_cm": [3465, 3521], "bonded_neighbours_Å": {"N151": "H157 1.01, Si92 1.73, Ta159 2.11", "Ta159": "N188 1.98, N179 2.04, N161 2.05, N134 2.08, N151 2.11"}, "bader_charges_e": {"N151": -1.75, "Ta159": 2.59}, "gap_eV": {"r²SCAN+rVV10": 2.7, "HSE06-D3(BJ)": 3.64}, "band_edges_from_the_vacuum_eV": {"r²SCAN+rVV10": {"highest_filled": -4.21, "lowest_empty": -1.51}, "HSE06-D3(BJ)": {"highest_filled": -4.81, "lowest_empty": -1.18}}, "dipole_e_Å": 0.78}, {"state": "the leaving gas", "is": "a molecule of C₂H₇N", "lengths_Å": {"H154–N170": 1.01}, "bonded_neighbours_Å": {"H154": "N170 1.01", "N170": "H154 1.01, C171 1.45, C169 1.45"}, "bader_charges_e": {"H154": 0.4, "N170": -1.14}, "homo_lumo_gap_eV": {"r²SCAN+rVV10": 5.13, "HSE06-D3(BJ)": 5.61}}]}, "structures": {"about": "Positions in Å of the reacting groups and the atoms that hold them, with the vacuum along +z. The slab is periodic in its plane, so two bonded atoms may be printed a cell apart. The minima and saddles are r²SCAN+rVV10's.", "the path's start": "Si92 7.73 1.37 13.01; N134 8.45 -2.44 14.54; N151 6.73 1.33 14.42; H154 7.26 1.15 15.27; H157 6.07 2.08 14.54; Ta159 8.54 -2.30 16.52; N161 7.60 -4.08 17.08; C169 10.98 -0.44 17.31; N170 9.55 -0.53 17.01; C171 8.95 0.72 17.44; H172 11.54 -1.25 16.85; H173 11.16 -0.47 18.40; H174 11.41 0.51 16.96; H175 9.14 0.91 18.51; H176 7.87 0.71 17.30; H177 9.37 1.58 16.90; N179 6.94 -1.41 17.33; N188 10.20 -3.20 17.19", "the saddle": "Si92 7.75 1.34 13.03; N134 8.24 -1.95 14.71; N151 7.02 1.03 14.57; H154 7.70 1.50 15.53; H157 6.11 1.45 14.74; Ta159 7.76 -0.70 16.26; N161 7.43 -2.41 17.31; C169 9.34 2.26 17.06; N170 8.08 1.58 16.81; C171 7.02 2.46 17.30; H172 10.19 1.62 16.88; H173 9.40 2.60 18.11; H174 9.45 3.16 16.43; H175 7.01 2.53 18.39; H176 6.04 2.11 16.97; H177 7.15 3.49 16.91; N179 5.90 -0.26 16.92; N188 9.61 -0.73 17.08", "the path's end": "Si92 7.75 1.32 13.07; N134 8.29 -2.03 14.62; N151 7.10 0.94 14.63; H154 7.92 2.73 16.10; H157 6.33 1.52 14.96; Ta159 7.67 -0.66 16.01; N161 7.28 -2.32 17.14; C169 9.00 3.82 17.48; N170 7.81 3.13 17.03; C171 6.61 3.93 17.11; H172 9.89 3.28 17.16; H173 9.01 3.89 18.57; H174 9.09 4.85 17.09; H175 6.38 4.15 18.16; H176 5.77 3.38 16.68; H177 6.68 4.90 16.58; N179 5.98 0.02 16.90; N188 9.38 -0.18 16.92"}, "notes_on_the_results": {"doubts": ["The step draws N134 and N151, which are to hold Ta159, from 4.1 to 3.2 Å apart. Its energies include any strain of that, and may be far lower at a closer pair."]}, "run_times": ["search for the lowest product with the learned potential PET-MAD and D3(BJ), 2 runs (195 to 205 atoms): 1,076 to 1,082 s each on 16 vCPUs (Intel Xeon).", "first guesses at the step's saddles with the learned potential PET-MAD and D3(BJ), 2 runs (195 to 205 atoms): 1,041 to 1,735 s each on 16 vCPUs (AMD EPYC, Intel Xeon).", "relaxations with a learned potential, and not DFT, 2 runs (185 to 195 atoms): 34 to 82 s each on one shared H100.", "checks of the proposed structures with the learned potential PET-MAD and D3(BJ), 3 runs (195 to 205 atoms): 119 to 529 s each on 8 vCPUs (AMD EPYC, Intel Xeon).", "search for the step's paths with the learned potential PET-MAD and D3(BJ) (195 atoms): 9,947 s on 16 vCPUs (AMD EPYC).", "searches for saddles and their ends with a learned potential, and not DFT, 3 runs (195 atoms): 40 to 457 s each on one shared H100.", "single points of a molecule or a capped cluster in HSE06-D3(BJ), ωB97M-V, r²SCAN+rVV10, in a triple-zeta basis, in PySCF, 3 runs (29 atoms): 287 to 381 s each on 16 vCPUs (Intel Xeon).", "single points of a molecule or a capped cluster in HSE06-D3(BJ), ωB97M-V, r²SCAN+rVV10, in a triple-zeta basis, in PySCF, 2 runs (10 to 19 atoms): 27 to 184 s each on 8 vCPUs (AMD EPYC)."]}